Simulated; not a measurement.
{"formula": "Au3F8", "space_group": "P2_1/c", "property": "surface energy and band edges", "of": {"face": "(0 1 0)", "termination": "F, with Au at 0.53 Å beneath it as cut"}, "method": {"name": "r²SCAN+rVV10 on a slab, with HSE06 for the band edges that are marked so", "program": "dft", "known_error": "Magnets with a gap are untested, and on ten faces of other crystals ionisation energies were on average 0.8 eV too low in r²SCAN and 0.4 eV off in HSE06, and up to 1.7 and 1.1 too low."}, "notes": ["The slab was started in the crystal's magnetic order, and no other was tried at the face.", "Layers, chains or molecules can stay where the learned potential left them, with forces under the limit, so the outer atoms' moves are unsure.", "The moments are sizes, for each element's outermost atoms, however deep those lie. Each is within a sphere whose radius is about 0.4 of its atom's shortest bond, so a change in that bond at the face changes the value by that alone.", "The cut breaks 13.8 Au–F (1.92 to 1.97 Å) bonds per nm², for the two new faces together.", "The slab's atoms weren't shaken in DFT, so any distortion that orders the orbitals at the face may have been missed. In our tests with a U on six faces whose ions have a choice of orbitals, shaking lowered two surface energies, by 12 and 23%.", "The slab is bare and stoichiometric. A learned potential (PET-OMat) chose its cut and starting positions, from which r²SCAN+rVV10 relaxed it, with its middle held. A reconstruction may have been missed.", "The values leave out spin–orbit coupling.", "The remaining notes are on the crystal's structure and ground state.", "Without a U, the gap in r²SCAN+rVV10 of a compound with moments on an open d shell can be several times too narrow.", "r²SCAN+rVV10 can choose the wrong magnetic order, or give one to a crystal that really has none."], "caution": "Some of these results are doubtful; see the notes after them.", "values": {"surface_energy_J_per_m2": 0.48, "ionisation_energy_eV": 8.4, "electron_affinity_eV": 7.25, "ionisation_energy_hse06_eV": 9.48, "electron_affinity_hse06_eV": 6.79, "gap_at_face_eV": 1.16, "tensile_surface_stress_averaged_over_directions_N_per_m": 0.0, "outer_atoms_move_out_from_slab_middle_A": {"F": 0.07}, "moment_within_spheres_of_topmost_atoms_μB": {"Au": 0.01}, "their_moment_within_spheres_in_the_crystal_μB": {"Au": 0.01}}, "structure": {"cell": {"a": 5.117, "b": 10.645, "c": 7.63, "beta": 132.19}, "sites": [["Au", "2a", 0, 0, 0], ["Au", "4e", 0.1346, 0.1805, 0.4523], ["F", "4e", 0.0545, 0.6553, 0.7052], ["F", "4e", 0.1832, 0.5976, 0.3599], ["F", "4e", 0.3384, 0.0223, 0.6067], ["F", "4e", 0.4178, 0.2306, 0.2468]], "relaxed_in": "r²SCAN+rVV10", "starting_structure": "a measured one from the Crystallography Open Database", "slab": {"atoms": 66, "thickness_A": 31.9, "surface_cell": {"a": 5.65, "b": 5.12, "gamma": 89.9}}}, "ground_state": {"method": "r²SCAN+rVV10", "program": "dft", "energy_above_hull_meV_per_atom": 0, "magnetic_order": "ferromagnetic", "kind_of_order_is_decided_in_this_method": false}, "notes_on_the_results": {"notes": ["Relaxing forms new Au–F bonds of 1.91 Å in place of severed ones.", "It moves Au atoms by up to 1.1 Å, so the values are of a face that has rearranged, and may no longer end as it was cut.", "Another cut of this face, which the learned potential puts about as low or lower, wasn't calculated to the end or failed a check.", "The remaining notes are on the crystal's structure and ground state.", "The magnetic order is undecided, since the lowest states are too close to rank with confidence.", "The gap depends on the order: in r²SCAN+rVV10 and on the same k-points, another state, with opposed spins and no net moment, has a gap that is 0.07 eV wider."]}, "run_times": {"this_property": ["The learned potential PET-OMat, first guess at the structure, which DFT may not use (22 atoms): 12 s on 4 vCPUs (AMD EPYC).", "The learned potential PET-OMat, screening and relaxations of candidate slabs, 4 runs: from 2.9 min (at most 96 atoms, 1 face) to 9.2 min (at most 96 atoms, 13 faces) on 16 vCPUs (AMD EPYC), summing to 24 min.", "r²SCAN+rVV10 relaxation in a fixed cell, 9 runs (spin-polarised, cell with vacuum): from 89 s (44 atoms, 12 k-points, 10 steps) to 5.2 min (88 atoms, 12 k-points, 9 steps) on 16 vCPUs (AMD EPYC), summing to 23 min.", "r²SCAN+rVV10 single point, 18 runs (spin-polarised): from 9 s (22 atoms, 48 k-points) to 1.9 min (88 atoms, 8 k-points, cell with vacuum) on 16 vCPUs (AMD EPYC), summing to 15 min.", "r²SCAN+rVV10 single point with band energies, 5 runs (spin-polarised): from 9 s (22 atoms, 24 k-points, bands at 1 k-point) to 4.1 min (88 atoms, 15 k-points, bands at 18 k-points, cell with vacuum) on 16 vCPUs (AMD EPYC), summing to 14 min.", "HSE06 single point with band energies (22 atoms, 24 k-points, bands at 6 k-points, spin-polarised): 75 s on 16 vCPUs (AMD EPYC).", "HSE06 single point, 4 runs (spin-polarised, cell with vacuum): from 2.8 min (44 atoms, 9 k-points) to 6.8 min (66 atoms, 6 k-points) on 16 vCPUs (AMD EPYC), summing to 20 min.", "Together these used 26 vCPU-hours.", "These runs were for 5 cuts of its faces together."]}}